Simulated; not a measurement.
{"formula": "Ca4PtBi", "space_group": "C2/c", "property": "Bader charges", "method": {"name": "r²SCAN, with Bader's analysis of the density", "program": "our DFT code", "known_error": "In our tests on over 100 crystals, our DFT code's and VASP's mean charges of an element differed by 0.01 e in the median, and by about 0.3 e at most, in perchlorates, where our DFT code's match a calculation with all the electrons."}, "notes": ["A Bader charge is not an oxidation state: in a salt it's usually smaller, and in an alloy it also counts how the atoms share the space.", "Our own script averages the atoms' charges, and gives any maximum of the density on a bond between two like atoms of a non-metal or metalloid to those atoms.", "Electrons between the atoms, as in an electride, count as an atom's unless the density has a maximum there.", "The values leave out spin–orbit coupling."], "structure": {"cell": {"a": 9.633, "b": 13.881, "c": 6.631, "beta": 120.58}, "sites": [["Ca", "8f", 0.1137, 0.1691, 0.0836], ["Ca", "8f", 0.22, 0.4393, 0.2978], ["Pt", "4e", 0, 0.0014, 0.25], ["Bi", "4e", 0, 0.6353, 0.25]], "relaxed_in": "r²SCAN", "starting_structure": "a calculated one from the Alexandria database"}, "values": {"mean_charges_e": {"Ca": 1.24, "Pt": -2.69, "Bi": -2.28}, "mean_basin_volumes_Å3": {"Ca": 19.2, "Pt": 50.1, "Bi": 64.2}}, "ground_state": {"method": "r²SCAN", "program": "our DFT code", "energy_above_hull_meV_per_atom": 104, "magnetic_order": "none"}, "run_times": {"this_property": ["Our DFT code, r²SCAN single point with Bader charges (12 atoms, 240 k-points): 25 s on 16 vCPUs (Intel Xeon)."]}}